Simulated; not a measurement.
{"formula": "Ce2Pt2Cd", "space_group": "P4/mbm", "property": "surface energy and work function", "of": {"face": "(2 0 1)", "termination": "Pt, with Ce at 0.28 Å beneath it as cut"}, "method": {"name": "r²SCAN on a slab", "program": "dft"}, "notes": ["The cut breaks 13.9 Ce–Pt (2.91 to 3.08 Å), 9.3 Ce–Cd (3.48 to 3.49 Å), 7.0 Ce–Ce (3.79 to 3.84 Å) and 4.6 Pt–Cd (3.07 Å) bonds per nm², for the two new faces together.", "The slab is bare and stoichiometric. A learned potential (PET-OMat) chose its cut and starting positions, from which r²SCAN relaxed it.", "The values leave out spin–orbit coupling.", "The remaining notes are on the crystal's structure and ground state.", "r²SCAN leaves the 4f electron of trivalent Ce at the Fermi level, which can make an insulator a metal. A partly filled 4f shell has several states in r²SCAN, and a calculation can end in one that is up to 0.1 eV per atom above the lowest.", "r²SCAN can give a metal moments that are too large, or that the real one lacks, and can choose the wrong order."], "caution": "Some of these results are doubtful; see the notes after them.", "values": {"surface_energy_J_per_m2": null, "work_function_eV": null}, "structure": {"cell": {"a": 7.837, "c": 3.839}, "sites": [["Ce", "4g", 0.1709, 0.6709, 0], ["Pt", "4h", 0.3678, 0.8678, 0.5], ["Cd", "2b", 0, 0, 0.5]], "relaxed_in": "r²SCAN", "starting_structure": "a calculated one from the Materials Project", "slab": {"atoms": 40, "thickness_A": 11.0, "surface_cell": {"a": 7.85, "b": 10.96, "gamma": 90.0}}}, "ground_state": {"method": "r²SCAN", "program": "dft", "energy_above_hull_meV_per_atom": 0, "magnetic_order": "antiferromagnetic", "kind_of_order_is_decided_in_this_method": false}, "notes_on_the_results": {"notes": ["Those differ slightly, which adds to the error of any difference between the runs, and can by itself fail a check.", "The slab, or the cell that it's set against, may not have kept the crystal's state of spins and orbitals. So its figures are unreliable, and none is given as a value.", "The remaining notes are on the crystal's structure and ground state.", "The magnetic order is undecided, since the lowest states are too close to rank with confidence.", "In its magnetic order, a distortion shifts atoms by up to 0.01 Å, which is averaged out in the structure that is given."], "on_the_method": {"known_error": "None applies, since it gives no value."}}, "run_times": {"this_property": ["The learned potential PET-OMat, first guess at the structure, which DFT may not use (20 atoms): 10 s on 4 vCPUs (Intel Xeon).", "The learned potential PET-OMat, screening and relaxations of candidate slabs, 4 runs (at most 96 atoms): from 46 s (1 face) to 4.4 min (9 faces) on 16 vCPUs, summing to 7.1 min.", "r²SCAN relaxation in a fixed cell, with its SCF unconverged, 7 runs (40 atoms, spin-polarised, cell with vacuum): from 54 min (25 k-points) to 82 min (20 k-points) on 16 vCPUs, summing to 7.3 h.", "r²SCAN relaxation in a fixed cell (40 atoms, 20 k-points, spin-polarised, cell with vacuum, 5 steps): 3.0 h on 32 vCPUs (AMD EPYC).", "r²SCAN single point, with its SCF unconverged (40 atoms, 35 k-points, spin-polarised, cell with vacuum): 1.7 h on 16 vCPUs (AMD EPYC).", "r²SCAN single point (40 atoms, 35 k-points, spin-polarised, cell with vacuum): 4.7 h on 32 vCPUs (Intel Xeon).", "r²SCAN single point, 2 runs (spin-polarised): 6.2 min (20 atoms, 420 k-points) and 35 min (40 atoms, 35 k-points, cell with vacuum) on 16 vCPUs (AMD EPYC).", "r²SCAN relaxation in a fixed cell (40 atoms, 20 k-points, spin-polarised, cell with vacuum, 11 steps): 30 min on 16 vCPUs (AMD EPYC).", "r²SCAN relaxation in a fixed cell, unfinished, 2 runs (40 atoms, 25 k-points, spin-polarised, cell with vacuum): 5.0 h each on 32 vCPUs (AMD EPYC).", "r²SCAN relaxation in a fixed cell, out of memory, 2 runs (40 atoms, 20 k-points, spin-polarised, cell with vacuum): 2 s each on 32 vCPUs (AMD EPYC).", "Together these used 731 vCPU-hours.", "These runs were for 6 cuts of its faces together."]}}